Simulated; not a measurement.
{"formula": "La3Mg3Al8", "space_group": "Immm", "property": "plasma frequency and Fermi velocity", "method": {"name": "r²SCAN", "program": "The DFT code and BoltzTraP2 26.3.1", "known_error": "In our tests on 28 metals, its plasma frequencies missed the measured ones by 13% in the median and were mostly too high, most of all in the magnets Fe and FeSn, at 1.7 and 2.6 times the measured."}, "notes": ["BoltzTraP2 interpolated the bands from 2022 irreducible k-points. The sums over the Fermi surface are at 300 K, without spin–orbit coupling. The plasma frequency is Drude's, unscreened. All electrons are taken to have one mean free path λ, which isn't calculated. Correlations that make electrons heavier are left out."], "values": {"plasma_frequency_eV": 2.83, "rms_fermi_velocity_1e5_m_per_s": 4.08, "resistivity_times_mean_free_path_1e-16_ohm_m2": 27.3, "lowest_plasma_frequency_eV": 2.11, "highest_plasma_frequency_eV": 3.26, "resistivity_times_mean_free_path_along_best_axis_1e-16_ohm_m2": 20.3, "resistivity_times_mean_free_path_along_worst_axis_1e-16_ohm_m2": 50.2}, "structure": {"cell": {"a": 4.503, "b": 10.101, "c": 13.848}, "sites": [["La", "2a", 0, 0, 0], ["La", "4i", 0, 0, 0.3016], ["Mg", "2d", 0.5, 0, 0.5], ["Mg", "4h", 0, 0.2074, 0.5], ["Al", "8l", 0, 0.2738, 0.1463], ["Al", "8l", 0, 0.3679, 0.3372]], "relaxed_in": "r²SCAN", "starting_structure": "a calculated one from the Alexandria database"}, "ground_state": {"method": "r²SCAN", "program": "dft", "energy_above_hull_meV_per_atom": 13, "magnetic_order": "none"}, "notes_on_the_results": {"notes": ["The plasma frequency is 3.26 eV along b, 2.98 along a and 2.11 along c, with a root mean square of 2.83. On their own k-mesh, these sums have 0.41 states per eV and atom at the Fermi level.", "The resistivity times λ is 20.3 × 10⁻¹⁶ Ω m² along b, 24.5 along a and 50.2 along c, with a harmonic mean of 27.3."]}, "run_times": {"this_property": ["r²SCAN single point with band energies, 9 runs (14 atoms, 135 k-points): from 12 s (bands at 320 k-points) to 79 s (bands at 2,022 k-points) on 16 vCPUs (AMD EPYC), summing to 4.0 min.", "BoltzTraP2, band interpolation and Boltzmann transport, 5 runs (14 atoms, 6 bands): from 3 s (54 irreducible k-points) to 23 s (2,022 irreducible k-points) on 4 vCPUs (AMD EPYC), summing to 36 s.", "Together these used 67 vCPU-minutes."]}}